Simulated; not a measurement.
{"formula": "LaAuGa3", "space_group": "I-4m2", "property": "Mössbauer parameters", "of": {"nucleus": "197Au"}, "method": {"name": "r²SCAN", "program": "dft", "known_error": "Those of linear gold(I) were 11 to 38% too small, and those of square-planar gold(III) up to 1.9 mm/s off, most of all where the measured one is near zero."}, "notes": ["Spin–orbit coupling is left out, which can move the gradients at and beside Au. In our tests it moved some heavy elements' by next to nothing, and Bi's in Bi₂Se₃ by over half.", "The line was fitted to shifts from −1.47 to +2.45 mm/s, so one outside that range may be further off."], "structure": {"cell": {"a": 4.342, "c": 10.769}, "sites": [["La", "2a", 0, 0, 0], ["Au", "2c", 0, 0.5, 0.25], ["Ga", "2d", 0, 0.5, 0.75], ["Ga", "4e", 0, 0, 0.3845]], "relaxed_in": "r²SCAN", "starting_structure": "a guess, made by putting other elements into another crystal's structure, and relaxing or resizing it with learned potentials"}, "values": {"sites": {"Au": {"isomer_shift_mm_per_s": null, "quadrupole_splitting_mm_per_s": -1.93, "Vzz_1e21_V_per_m2": -18.2, "asymmetry": 0, "Vzz_axis": "along c"}}}, "ground_state": {"method": "r²SCAN", "program": "dft", "energy_above_hull_meV_per_atom": 27, "magnetic_order": "none"}, "notes_on_the_results": {"notes": ["The parameters are for atoms at rest. Velocities are for the γ ray of 77.3 keV. The splitting has the sign of eQVzz, for the ground level's tabulated quadrupole moment Q of +547 mb (Stone, IAEA, INDC(NDS)-0833, 2021).", "At Au the isomer shift comes out as +2.94 mm/s.", "By Löwdin's projections in the DFT code, Au's d orbitals hold 9.56 electrons, and dxy + dx²−y² − (dxz + dyz)/2 − dz² is +0.02, with z along the axis of Vzz. These counts move charge from anions to cations, so they compare only between sites with like neighbours, and to about 0.03 electron. A positive imbalance makes Vzz more positive, but uneven p orbitals, which aren't counted, often outweigh it.", "The isomer shift is against a source in Pt, from the density at the nucleus by a straight line that is fitted to the measured shifts of 12 sites. It misses those by nearly a fifth of their range, so the shift isn't given as a value.", "The remaining notes are on the crystal's structure and ground state.", "The crystal lies 27 meV per atom above another structure of this formula, one built by analogy with a form of PrAuGa₃, in space group I4mm."]}, "run_times": {"this_property": ["r²SCAN single point with electric field gradients (5 atoms, 4,000 k-points): 58 s on 4 vCPUs (Intel Xeon).", "r²SCAN single point with electric field gradients on a coarser k-mesh as a check (5 atoms, 1,944 k-points): 16 s on 4 vCPUs (Intel Xeon).", "r²SCAN single point (5 atoms, 864 k-points): 25 s on 4 vCPUs (Intel Xeon).", "Together these used 6.6 vCPU-minutes."]}}